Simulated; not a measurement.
{"formula": "ThRuAsN", "space_group": "P4/nmm", "property": "orbital make-up of the electronic states", "method": {"name": "r²SCAN, with Löwdin's projections of the states", "program": "our DFT code", "known_error": "In our tests on 61 crystals, our DFT code and VASP agreed within 0.05 eV on a centre and 1 point on a share nine times in ten, but another choice of orbitals often changes a share by 10 to 60% of itself, and typically moves a centre by 0.1 eV, or by 0.3 for an early metal's d and 0.7 for a metal's p."}, "notes": ["Our DFT code projects the states on free atoms' orbitals, made orthogonal by Löwdin's method, and our own script averages over energy, so counts and shares are approximate.", "A shell's centre is the mean energy of the middle 80% of its filled states, over all its element's atoms, and its marks are the means around their 10% and 90% points. Its count includes its share of the bonds, so a formally empty shell has one too.", "What a shell has below the lowest energy that is counted, as in the 2s bands of N, O and F, is left out, so its count can be short.", "Energies are from the Fermi level, and states are counted down to −12 eV, or −17 for As 4s. A shell may have gaps between its marks, so its centre is a mean and needn't be a level. Weight in a distant band can pull a mark far out, and the centre too.", "Densities of states are of both spins, and are converged to about 5%, except beside narrow peaks and in dips. Those at the Fermi level are averaged over about 0.1 eV, so beside a steep edge they take in its tail.", "The rest of the states lies in shells that aren't named, such as most elements' outer s, or in no orbital, as between the atoms. Most metals' empty p shells aren't projected on, so their neighbours' counts and shares take in part of that weight.", "The d shell of Th is wide enough to take in part of the neighbours' states, so its weight in the filled states and at the Fermi level can be too high.", "The f shell of Th is empty in the free atom, so its count is mixed in from other states, and its weight in the filled states and at the Fermi level depends much on the projection.", "These states are calculated without spin–orbit coupling, which would split Th 5f and Th 6d."], "values": {"filled_shells": {"Th 6d": {"electrons_per_atom": 1.9, "centre_eV": -3.34, "lower_mark_eV": -7.5, "upper_mark_eV": -1.8}, "Th 5f": {"electrons_per_atom": 0.6, "centre_eV": -2.17, "lower_mark_eV": -4.3, "upper_mark_eV": -1.0}, "Ru 4d": {"electrons_per_atom": 7.5, "centre_eV": -2.3, "lower_mark_eV": -4.9, "upper_mark_eV": -0.5}, "As 4s": {"electrons_per_atom": 1.6, "centre_eV": -11.59, "lower_mark_eV": -12.2, "upper_mark_eV": -7.2}, "As 4p": {"electrons_per_atom": 3.4, "centre_eV": -3.91, "lower_mark_eV": -5.4, "upper_mark_eV": -1.5}, "N 2p": {"electrons_per_atom": 3.8, "centre_eV": -2.63, "lower_mark_eV": -3.9, "upper_mark_eV": -1.4}}, "states_at_the_fermi_level_per_eV_per_atom": 0.25, "mean_states_per_eV_per_atom_in_ranges_from_the_fermi_level": {"−1.5 to 0 eV": 0.74, "−0.3 to 0 eV": 0.38, "0 to 0.3 eV": 0.18, "0 to 1.5 eV": 0.21}, "shares_at_the_fermi_level_percent": {"Ru 4d": 66, "As 4p": 15, "Th 6d": 5, "Th 5f": 3, "N 2p": 3, "As 4s": 2, "the rest": 6}, "states_at_the_fermi_level_per_eV_per_atom_of_its_element": {"Th 6d": 0.053, "Th 5f": 0.033, "Ru 4d": 0.65, "As 4s": 0.016, "As 4p": 0.14, "N 2p": 0.032}}, "structure": {"origin_choice": 2, "cell": {"a": 4.117, "c": 8.487}, "sites": [["Th", "2c", 0.25, 0.25, 0.3663], ["Ru", "2a", 0.75, 0.25, 0], ["As", "2c", 0.25, 0.25, 0.8494], ["N", "2b", 0.75, 0.25, 0.5]], "relaxed_in": "r²SCAN", "starting_structure": "a calculated one from the Alexandria database"}, "ground_state": {"method": "r²SCAN", "program": "our DFT code", "energy_above_hull_meV_per_atom": 0, "magnetic_order": "none"}, "notes_on_the_results": {"notes": ["Within 1.5 eV of the Fermi level the density of states, per eV and atom and averaged over about 0.1 eV, is highest (1.07) at −1.35 eV. It stays above half of that from −1.98 to −0.48 eV, which reaches beyond those 1.5 eV. Within 1.5 eV of the Fermi level it is lowest (0.13) at +0.45 eV."]}, "run_times": {"this_property": ["Our DFT code, r²SCAN single point with density of states (8 atoms, 405 k-points, 2,048-point k-mesh for the density of states): 18 s on 16 vCPUs (Intel Xeon)."]}}